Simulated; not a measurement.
{"material": "amorphous SiO₂/largely crystalline HfO₂ with an oxide layer of 75% Sr and 25% Zr", "family": "dipole layers between amorphous silica and largely crystalline hafnia", "design": {"dopant": "Sr", "codopant": "Zr", "share": 25}, "added_cations_1e14_per_cm2": {"Sr": 5.44, "Zr": 1.81}, "method": "Learned potentials made this structure. NEP89 quenched the two films, and PET-MAD relaxed them, and then, with every mass set to 25 u, melted the middle of the stack at 5000 K, held it at 3200 K for 4.5 ps, cooled it to 1400 K in 9 ps and then to 100 K, and relaxed it. r²SCAN at 500 eV (PAW, Γ point, dipole correction) then relaxed it for up to 12 steps, towards 0.12 eV/Å. Atoms tagged 0 stayed where the potentials put them, and those tagged 2 moved as one body. The undoped stacks' and crystalline oxides' values were calculated beforehand in the DFT code, with the same PAW files. A threshold shift is the vacuum step of a blank, which is the same stack with a layer of HfO₂, less this stack's.", "check_against_measurements": "This method missed its check: for six elements, differences between mean shifts were 0.32 V off, where 0.25 was allowed and predicting no change gives 0.44. That supports a large change's direction, and not its size. The other quantities are unchecked. Measured with Sr alone, in other stacks: the most negative of five caps of unknown dose (Kirsch et al., Applied Physics Letters, 2008), whose shifts were 0.25 to 0.6 V in size (Sivasubramani et al., VLSI Symposium 2007). No measured shift was compared for Zr.", "limits": "There is no silicon channel, gate metal or fixed charge, and the layer was put at the interface by hand. The potentials have no explicit long-range electrostatics. PET-MAD's energies favour large dipoles more than r²SCAN's do, so it probably exaggerates differences between layers. The slab's free faces can set its gap. The melt's height is fixed by an assumed volume for each oxide, which the added thickness mostly repeats.", "note": "This is one small glass. Its step scatters from glass to glass by 0.6 to 1.2 V, depending on the layer, so only the mean of many is a prediction. A state's shares are as the DFT code divides it among the atoms, and another division would give other shares.", "zero_of_the_shifts": "The blank only adds HfO₂ to HfO₂, which should shift nothing, yet its vacuum step lies 0.26 ± 0.05 V from that of the stack with no layer, for an unknown cause. So the zero of these shifts is unsure by about that much, and those from the blank were mostly more negative than the measured ones.", "threshold_shift_of_all_cells_V": {"mean": -1.057, "standard_error": 0.075, "cells": 128, "mean_from_the_stack_with_no_layer": -0.793}, "r2SCAN": {"vacuum_step_hafnia_less_silica_eV": 0.55, "slab_gap_eV": 3.388, "highest_filled_state_shares": {"Si": 0.02, "O": 0.95, "Hf": 0.02, "Sr": 0.01, "Zr": 0.0}, "lowest_empty_state_shares": {"Si": 0.16, "O": 0.67, "Hf": 0.0, "Sr": 0.16, "Zr": 0.01}, "threshold_shift_V": -2.09, "largest_force_left_eV_per_angstrom": 0.077, "dopants": {"Sr": {"effective_coordination_number": 4.39, "oxygen_bond_angstrom": 2.478, "share_of_its_oxygens_on_Si": 0.79, "share_of_its_oxygens_on_Hf": 0.39}, "Zr": {"effective_coordination_number": 5.34, "oxygen_bond_angstrom": 2.068, "share_of_its_oxygens_on_Si": 0.73, "share_of_its_oxygens_on_Hf": 0.36}}, "Si_O_Si_bridges": 37, "oxygens_on_one_Si": 22, "O_O_bonds": 0}, "structure_from_the_learned_potentials": {"cell_angstrom": [10.5, 10.5, 30.0], "elements": "Si O Si O O O O Si Si Si O Si Si O O O O O Si O O O Si Si O O Si O O Si Si O Si O O O O O Si O O Si O O O O O Si Si O O O O Si Si O O O O O O Si Si O O O O Si O Si O O O Hf Hf O Hf Hf O Hf Hf O O O O O O O O O Hf Hf Hf O O O O O O O Hf Hf Hf Hf O O O O Hf O O O Hf O O Hf O O O O O Hf O O O O O Hf O O O O Hf O Hf Hf Hf Hf O O O O O Hf O Sr O O Sr Sr O Zr O Sr O Sr O O O Zr Sr O", "tags": "111110010000110110011101010101100001001110000101001011000001110010111011222111211211211111222111121211121212111112122212112122121112111112111221111111111111111111", "positions_angstrom": [[6.43, 6.893, 9.989], [7.22, 6.081, 11.178], [5.595, 7.037, 16.787], [2.215, 9.532, 15.398], [7.053, 0.446, 9.851], [4.228, 0.771, 6.315], [3.615, 0.023, 8.67], [1.736, 4.102, 10.978], [8.544, 1.323, 6.431], [1.654, 8.799, 6.935], [7.317, 7.693, 6.412], [6.32, 3.353, 6.467], [6.96, 5.91, 12.871], [6.877, 3.027, 10.691], [10.498, 6.438, 8.856], [8.352, 5.779, 13.692], [2.443, 2.934, 11.814], [3.289, 8.769, 6.766], [4.272, 9.977, 7.285], [6.648, 8.449, 10.093], [9.312, 1.903, 15.122], [5.903, 6.968, 13.329], [1.027, 1.058, 6.146], [5.682, 2.911, 9.51], [3.034, 5.487, 8.332], [4.541, 1.957, 9.993], [7.544, 6.204, 7.055], [10.057, 8.456, 11.907], [8.376, 9.32, 8.295], [2.816, 0.432, 15.024], [6.48, 2.869, 12.328], [3.107, 3.1, 7.441], [0.102, 6.146, 7.277], [7.594, 2.522, 5.883], [7.888, 10.376, 6.015], [7.694, 2.083, 13.052], [9.104, 5.886, 6.748], [1.35, 9.315, 8.477], [5.106, 1.12, 16.803], [9.548, 0.062, 10.436], [2.805, 5.401, 10.869], [2.081, 4.222, 7.977], [1.308, 1.248, 7.752], [0.946, 4.78, 6.969], [2.177, 1.953, 5.368], [0.361, 4.502, 11.665], [8.712, 1.345, 8.076], [6.481, 9.833, 10.89], [7.343, 9.203, 7.015], [6.665, 4.953, 6.475], [5.09, 2.175, 12.677], [1.139, 9.95, 5.888], [5.034, 10.072, 11.515], [3.931, 5.506, 9.679], [8.544, 0.18, 9.199], [5.803, 9.532, 7.407], [6.145, 2.661, 7.946], [0.892, 7.412, 6.627], [7.179, 6.339, 8.634], [6.329, 4.374, 12.937], [1.413, 3.718, 9.387], [8.4, 1.037, 14.104], [2.012, 0.276, 8.863], [4.918, 3.121, 5.63], [0.083, 6.088, 16.519], [10.025, 1.533, 5.786], [1.915, 0.528, 10.429], [9.254, 9.796, 11.92], [5.086, 4.42, 9.569], [3.613, 2.255, 6.141], [4.793, 6.844, 9.915], [7.598, 9.698, 12.086], [2.022, 9.666, 22.783], [9.028, 7.994, 23.913], [0.289, 5.558, 22.305], [7.162, 6.38, 20.348], [9.019, 2.604, 21.689], [0.497, 5.358, 18.398], [9.038, 4.568, 22.81], [3.685, 5.413, 18.232], [5.6, 7.827, 20.198], [7.279, 6.749, 24.041], [7.48, 10.475, 14.866], [7.289, 1.151, 21.534], [5.526, 1.602, 23.487], [3.715, 6.352, 20.341], [7.671, 2.657, 18.49], [5.389, 4.567, 18.673], [5.848, 2.432, 16.341], [0.174, 3.511, 17.605], [3.769, 0.266, 23.32], [7.27, 0.266, 23.332], [5.526, 8.002, 23.906], [5.473, 1.553, 19.877], [8.366, 4.164, 16.539], [4.432, 0.438, 15.438], [2.111, 1.826, 15.545], [3.781, 9.188, 24.623], [9.026, 5.565, 18.923], [9.029, 1.598, 23.503], [0.41, 0.348, 19.582], [7.76, 9.25, 16.627], [3.728, 0.424, 19.6], [3.789, 5.561, 22.303], [3.808, 3.62, 21.312], [2.028, 1.602, 23.485], [8.774, 8.214, 18.09], [2.017, 7.095, 22.106], [7.32, 4.588, 18.305], [3.651, 1.102, 21.524], [0.041, 8.886, 20.132], [7.123, 9.148, 20.0], [2.032, 2.686, 21.699], [5.539, 4.575, 22.8], [8.92, 8.097, 15.507], [0.268, 0.264, 23.33], [5.519, 7.094, 22.101], [3.778, 6.747, 24.044], [8.443, 0.36, 17.592], [0.274, 9.184, 24.632], [5.923, 0.041, 17.744], [7.262, 0.703, 19.376], [7.268, 9.187, 24.632], [2.062, 1.734, 19.67], [2.038, 4.572, 22.802], [0.279, 6.743, 24.05], [7.31, 3.667, 21.182], [7.294, 5.558, 22.303], [0.472, 1.076, 21.536], [7.004, 6.192, 16.843], [5.112, 7.312, 18.319], [5.527, 9.667, 22.771], [2.021, 2.579, 17.645], [5.988, 8.402, 16.063], [9.17, 2.245, 17.129], [8.962, 7.483, 19.909], [5.557, 2.651, 21.684], [2.025, 7.998, 23.912], [2.13, 4.297, 19.047], [0.248, 3.625, 21.246], [0.386, 6.358, 20.319], [9.031, 7.091, 22.105], [9.022, 9.662, 22.786], [2.077, 7.872, 20.108], [1.998, 6.908, 18.317], [1.176, 7.727, 10.511], [2.101, 9.684, 19.019], [9.166, 1.364, 19.936], [5.438, 9.223, 13.893], [9.111, 4.757, 10.117], [9.596, 0.367, 13.123], [8.788, 6.07, 15.673], [4.001, 9.035, 20.396], [4.657, 3.954, 15.04], [2.798, 0.591, 13.365], [0.721, 8.535, 16.772], [4.409, 6.113, 16.265], [3.742, 1.35, 17.739], [0.43, 1.041, 17.674], [3.598, 1.176, 11.589], [0.751, 2.3, 13.552], [3.048, 4.062, 16.792]]}, "structure_after_r2SCAN": {"cell_angstrom": [10.5, 10.5, 30.0], "elements": "Si O Si O O O O Si Si Si O Si Si O O O O O Si O O O Si Si O O Si O O Si Si O Si O O O O O Si O O Si O O O O O Si Si O O O O Si Si O O O O O O Si Si O O O O Si O Si O O O Hf Hf O Hf Hf O Hf Hf O O O O O O O O O Hf Hf Hf O O O O O O O Hf Hf Hf Hf O O O O Hf O O O Hf O O Hf O O O O O Hf O O O O O Hf O O O O Hf O Hf Hf Hf Hf O O O O O Hf O Sr O O Sr Sr O Zr O Sr O Sr O O O Zr Sr O", "tags": "111110010000110110011101010101100001001110000101001011000001110010111011222111211211211111222111121211121212111112122212112122121112111112111221111111111111111111", "positions_angstrom": [[6.408, 6.946, 9.956], [7.182, 6.156, 11.154], [5.538, 7.232, 16.703], [2.097, 9.69, 15.298], [7.042, 0.48, 9.81], [4.228, 0.771, 6.315], [3.615, 0.023, 8.67], [1.751, 4.168, 10.968], [8.544, 1.323, 6.431], [1.654, 8.799, 6.935], [7.317, 7.693, 6.412], [6.32, 3.353, 6.467], [6.892, 5.996, 12.836], [6.868, 3.077, 10.648], [10.498, 6.438, 8.856], [8.286, 5.9, 13.637], [2.429, 3.002, 11.82], [3.289, 8.769, 6.766], [4.272, 9.977, 7.285], [6.64, 8.499, 10.044], [9.3, 2.049, 15.074], [5.803, 7.032, 13.271], [1.027, 1.058, 6.146], [5.67, 2.966, 9.49], [3.034, 5.487, 8.332], [4.474, 2.065, 9.936], [7.544, 6.204, 7.055], [9.977, 8.484, 11.936], [8.376, 9.32, 8.295], [2.784, 0.557, 14.962], [6.476, 2.947, 12.29], [3.107, 3.1, 7.441], [0.102, 6.146, 7.277], [7.594, 2.522, 5.883], [7.888, 10.376, 6.015], [7.75, 2.233, 12.972], [9.104, 5.886, 6.748], [1.35, 9.315, 8.477], [5.07, 1.309, 16.666], [9.532, 0.081, 10.444], [2.853, 5.43, 10.863], [2.081, 4.222, 7.977], [1.308, 1.248, 7.752], [0.946, 4.78, 6.969], [2.177, 1.953, 5.368], [0.393, 4.641, 11.646], [8.712, 1.345, 8.076], [6.444, 9.879, 10.842], [7.343, 9.203, 7.015], [6.665, 4.953, 6.475], [5.12, 2.185, 12.603], [1.139, 9.95, 5.888], [4.981, 10.107, 11.426], [3.949, 5.547, 9.654], [8.544, 0.18, 9.199], [5.803, 9.532, 7.407], [6.145, 2.661, 7.946], [0.892, 7.412, 6.627], [7.179, 6.339, 8.634], [6.271, 4.454, 12.864], [1.43, 3.737, 9.394], [8.387, 1.185, 14.065], [2.012, 0.276, 8.863], [4.918, 3.121, 5.63], [0.025, 6.307, 16.43], [10.025, 1.533, 5.786], [1.898, 0.563, 10.415], [9.204, 9.842, 11.94], [5.14, 4.502, 9.51], [3.613, 2.255, 6.141], [4.774, 6.911, 9.855], [7.542, 9.763, 12.057], [1.981, 9.899, 22.657], [8.987, 8.228, 23.788], [0.248, 5.791, 22.179], [7.106, 6.592, 20.206], [8.99, 2.853, 21.573], [0.462, 5.556, 18.294], [8.996, 4.801, 22.685], [3.631, 5.635, 18.134], [5.572, 8.066, 20.086], [7.238, 6.982, 23.915], [7.416, 10.669, 14.804], [7.284, 1.396, 21.402], [5.485, 1.835, 23.362], [3.659, 6.583, 20.219], [7.535, 2.84, 18.318], [5.321, 4.77, 18.561], [5.738, 2.62, 16.106], [0.164, 3.724, 17.469], [3.728, 0.5, 23.194], [7.229, 0.499, 23.206], [5.484, 8.236, 23.781], [5.43, 1.751, 19.77], [8.342, 4.37, 16.478], [4.384, 0.5, 15.38], [2.137, 1.988, 15.446], [3.74, 9.422, 24.498], [9.002, 5.723, 18.849], [8.988, 1.831, 23.378], [0.357, 0.584, 19.465], [7.696, 9.462, 16.578], [3.679, 0.646, 19.511], [3.748, 5.794, 22.178], [3.772, 3.856, 21.199], [1.987, 1.835, 23.36], [8.682, 8.323, 17.961], [1.976, 7.329, 21.981], [7.259, 4.792, 18.241], [3.607, 1.346, 21.408], [-0.047, 9.124, 19.968], [7.087, 9.379, 19.873], [1.994, 2.926, 21.581], [5.498, 4.808, 22.675], [8.823, 8.309, 15.396], [0.227, 0.497, 23.205], [5.478, 7.328, 21.975], [3.737, 6.98, 23.918], [8.498, 0.514, 17.542], [0.233, 9.417, 24.506], [5.969, 0.28, 17.586], [7.234, 0.948, 19.274], [7.227, 9.42, 24.506], [2.021, 1.956, 19.557], [1.997, 4.805, 22.676], [0.238, 6.977, 23.924], [7.269, 3.913, 21.025], [7.253, 5.792, 22.177], [0.396, 1.32, 21.411], [6.928, 6.362, 16.767], [5.048, 7.532, 18.221], [5.486, 9.9, 22.646], [2.002, 2.787, 17.547], [5.938, 8.593, 15.986], [9.144, 2.456, 17.084], [8.927, 7.667, 19.794], [5.514, 2.886, 21.565], [1.984, 8.231, 23.786], [2.1, 4.502, 18.951], [0.213, 3.876, 21.119], [0.355, 6.6, 20.2], [8.99, 7.324, 21.98], [8.981, 9.895, 22.66], [2.042, 8.089, 19.99], [1.945, 7.121, 18.205], [1.113, 7.723, 10.579], [2.051, 9.91, 18.93], [9.151, 1.716, 19.744], [5.45, 9.352, 13.826], [9.074, 4.826, 10.186], [9.559, 0.447, 13.102], [8.729, 6.286, 15.621], [3.968, 9.264, 20.29], [4.558, 4.215, 14.924], [2.782, 0.686, 13.302], [0.629, 8.765, 16.73], [4.334, 6.345, 16.161], [3.73, 1.542, 17.635], [0.431, 1.261, 17.554], [3.581, 1.241, 11.558], [0.734, 2.424, 13.548], [2.978, 4.29, 16.675]]}, "run_times": ["melt and quench of 2 cells with the learned potential PET-MAD, 64 runs (162 atoms): 3,407 to 6,170 s each on 4 vCPUs (AMD EPYC).", "r²SCAN relaxation, 128 runs (162 atoms): 111 to 1,262 s each on 16 vCPUs (AMD EPYC, Intel Xeon).", "HSE06 single point, 4 runs (162 atoms): 439 to 702 s each on 16 vCPUs (AMD EPYC)."]}